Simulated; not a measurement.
{"formula": "C3H6N14O2", "space_group": "P-1", "property": "refractive index and optical absorption", "method": {"name": "r²SCAN+rVV10 by independent particles, moved to HSE06's gap, without excitons, local fields, phonons or spin–orbit coupling", "program": "dft", "known_error": "In our tests on 54 crystals with direct gaps over 1.2 eV, it missed the refractive index measured below the gap by 3% on average, while Abbe numbers were about a quarter too high, and absorption near the edge was often only half the measured."}, "notes": ["Local fields would lower the index and the absorption most for light polarised perpendicular to its chains.", "The remaining notes are on the crystal's structure and ground state.", "The gap in r²SCAN+rVV10 is typically 20 to 30% too narrow, by our tests."], "structure": {"cell": {"a": 7.453, "b": 8.441, "c": 8.401, "alpha": 85.29, "beta": 87.69, "gamma": 63.61}, "sites": [["C", "2i", -0.0084, 0.277, 0.1378], ["C", "2i", 0.3739, 0.155, 0.612], ["C", "2i", 0.4315, 0.2597, 0.4987], ["H", "2i", 0.0815, 0.7859, 0.4443], ["H", "2i", 0.0831, 0.0181, 0.1071], ["H", "2i", 0.1101, 0.4084, 0.2806], ["H", "2i", 0.2517, 0.0621, 0.21], ["H", "2i", 0.3148, 0.6573, 0.1362], ["H", "2i", 0.3612, 0.756, 0.9702], ["O", "2i", 0.0342, 0.2589, 0.5326], ["O", "2i", 0.2334, 0.835, 0.4155], ["N", "2i", 0.0004, 0.4135, 0.2023], ["N", "2i", 0.1191, 0.1096, 0.1485], ["N", "2i", 0.1615, 0.4335, 0.8419], ["N", "2i", 0.1809, 0.6464, 0.9459], ["N", "2i", 0.1897, 0.0456, 0.7427], ["N", "2i", 0.1924, 0.1567, 0.6219], ["N", "2i", 0.2527, 0.736, 0.0345], ["N", "2i", 0.2728, 0.4681, 0.929], ["N", "2i", 0.323, 0.3723, 0.3798], ["N", "2i", 0.3689, 0.9743, 0.8041], ["N", "2i", 0.3836, 0.6301, 0.6288], ["N", "2i", 0.3859, 0.7423, 0.5076], ["N", "2i", 0.4394, 0.437, 0.305], ["N", "2i", 0.4855, 0.0384, 0.7271]], "relaxed_in": "r²SCAN+rVV10", "starting_structure": "a calculated one from the Materials Cloud three-dimensional crystals database, as copied in the data set Massive Atomic Diversity"}, "values": {"refractive_index_at_long_wavelengths": 1.79, "electronic_permittivity": 3.19, "refractive_index_at_589_nm": 1.83, "refractive_index_at_589_nm_by_polarisation": {"at 39° from c": 1.59, "at 34° from b": 1.89, "at 36° from a": 1.98}, "birefringence_at_long_wavelengths": 0.36, "birefringence_at_589_nm": 0.392, "abbe_number": 26, "onset_of_direct_absorption_at_1_per_μm_eV": 4.64, "onset_above_band_gap_eV": 0.05, "onset_of_direct_absorption_at_10_per_μm_eV": 4.64, "direct_absorption_at_589_nm_per_μm": 0, "efficiency_of_an_ideal_solar_cell_0.5_μm_thick_by_direct_absorption_percent": 0.0}, "ground_state": {"method": "r²SCAN+rVV10", "program": "dft", "energy_above_hull_meV_per_atom": 469, "magnetic_order": "none"}, "notes_on_the_results": {"notes": ["Every transition is moved up by 0.99 eV, which makes the least direct gap 4.64 eV, as in HSE06. The band gap in HSE06 is 4.59 eV, and without phonons nothing is absorbed between the two.", "The transition across r²SCAN+rVV10's least direct gap, at Γ, is weak: its Kane energy 2|p|²/m is 0.96 eV, as a mean over polarisations. That is summed over the 2 transitions within about 0.03 eV of the lowest. The first transition at that point whose mean Kane energy is 1 eV or more lies 0.12 eV higher. But absorption is strong just above that gap, so the transition across the least direct gap doesn't describe the edge.", "Some polarisation reaches 1 per μm at 4.64 eV, and at 4.93 eV all of them do, a spread of 0.29 eV. The first polarisation lies at 4° from a and the last at 41° from c, 89° apart.", "Up to 12 eV, the mean ε₂, smoothed by 0.1 eV, has 5 peaks, of which the lowest in energy and the most prominent are 3.4 at 4.8 eV, 3.1 at 6.1 eV, 4.2 at 7.2 eV and 2.1 at 8.9 eV.", "The onsets share the error of HSE06's gap. In our tests on crystals other than halides to which it gave 4 to 6 eV, HSE06 missed 14 measured band gaps by 0.4 eV on average, nearly always too narrow, and 28 edges of absorption by as much, either way."]}, "run_times": {"this_property": ["HSE06 single point with band energies (50 atoms, 18 k-points, bands at 7 k-points): 51 s on 16 vCPUs (Intel Xeon).", "r²SCAN+rVV10 single point with independent-particle optics (50 atoms, 48 k-points, 217 bands, k·p interpolation between the k-points): 84 s on 16 vCPUs (Intel Xeon).", "r²SCAN+rVV10 single point with independent-particle optics (50 atoms, 48 k-points, 1 k-point for the optics, 75 empty bands): 57 s on 16 vCPUs (Intel Xeon).", "Together these used 51 vCPU-minutes."]}}